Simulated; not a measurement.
{"formula": "Cs3AgCa2F9", "space_group": "C2/m", "property": "magnetic ground state among collinear orders", "method": {"name": "r²SCAN", "program": "dft", "known_error": "On insulators without a U in our tests, it told rightly whether a magnet has a net moment or is an antiferromagnet in 124 of 135, missed measured ordered moments by 0.4 μB on average, and gave an order to 9 of 22 that really have none. Its competing phases and elements may have used any of our builds. Put on one zero, their energies agreed within 0.13 meV per atom in nine of ten, but about one magnetic run in fifty ended in another state."}, "notes": ["The moments are spins alone, and a site's is that within a sphere whose radius is about 0.4 of its atom's shortest bond.", "A label such as F4 counts that element's sites, in the structure's order."], "caution": "Some of these results are doubtful; see the notes after them.", "structure": {"cell": {"a": 10.914, "b": 6.42, "c": 7.801, "beta": 91.79}, "sites": [["Cs", "2a", 0, 0, 0], ["Cs", "4i", 0.3364, 0, 0.3385], ["Ag", "2c", 0, 0, 0.5], ["Ca", "4i", 0.331, 0, 0.8344], ["F", "2b", 0, 0.5, 0], ["F", "4e", 0.25, 0.25, 0], ["F", "4i", 0.155, 0, 0.6624], ["F", "8j", 0.0894, 0.2537, 0.3318]], "relaxed_in": "r²SCAN", "starting_structure": "a calculated one from the Alexandria database"}, "values": {"magnetic_order": "ferromagnetic", "kind_of_order_is_decided_in_this_method": false, "net_moment_μB_per_formula_unit": 1.0, "magnetisation_T": 0.043, "site_moments_μB": {"Ag": 0.59, "F4": 0.04, "F3": 0.11}}, "ground_state": {"method": "r²SCAN", "program": "dft", "energy_above_hull_meV_per_atom": 28}, "notes_on_the_results": {"notes": ["The lowest orders that were compared lie within 1 meV per magnetic atom of each other, so in this method the crystal would order only below about 10 K, if at all, unless other pairs of spins couple more strongly.", "The crystal's relaxation began in space group P-3m1 with 15 atoms in the primitive cell, and didn't keep that symmetry.", "The magnetic order is undecided, since the lowest states are too close to rank with confidence. One of them has opposed spins and no net moment, and the values are for another.", "This is the lowest state found from 12 collinear starts. With the two compared states relaxed and with the full k-points, the best other state, in which the share of Ag–Ag pairs that are opposed is none at 6.33 Å and all at 7.80 Å, lies within 0.1 meV per Ag of it.", "The starting structure's symmetry leaves electrons in a partly filled degenerate level, so strains that split it were tried too, and led to this state.", "Parallel spins gain 219 meV per Ag on leaving the crystal's symmetry, under which the electrons share a degenerate level's orbitals equally. That comes from filling some of those orbitals rather than others, together with the distortion, and mostly from the filling if the atoms hardly move.", "Without a U, the gap in r²SCAN of a compound with moments on an open d shell can be several times too narrow."]}}